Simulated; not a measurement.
{"formula": "MnSi", "space_group": "P2_13", "property": "the gap and the moments in a hybrid functional", "method": {"name": "a repeat of a hybrid functional, starting from the crystal as relaxed in r²SCAN", "program": "Our DFT code for the ground state", "settings": {"hybrid": "HSE06"}, "the_first_calculation_was_run_in": "HSE06", "as_run": ["HSE06 couldn't be repeated in VASP. VASP can't start from the orbitals that this state needs."], "the_first_calculation_in_general": "Bands and any moments are made self-consistent in the hybrid from the ground state's magnetic order, with atoms held and without spin–orbit coupling. The less a crystal screens, the more exact exchange it needs. In our tests against 125 nonmagnetic solids' measured gaps, HSE06 was mostly nearer where PBE0 gave under 5 eV, which averaged 0.5 too wide. PBE0 was nearer above. Beyond 6.5 eV both fell short. Our DFT code gives the levels and the moments, and our own scripts find the band edges among them."}, "structure": {"cell": {"a": 4.556}, "sites": [["Mn", "4a", 0.1109, 0.1109, 0.1109], ["Si", "4a", 0.4047, 0.4047, 0.4047]], "relaxed_in": "r²SCAN", "starting_structure": "a measured one from the Crystallography Open Database"}, "values": {}, "notes_on_the_results": {"notes": ["HSE06 couldn't be repeated in VASP. VASP can't start from the orbitals that this state needs."]}}